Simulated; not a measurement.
{"formula": "FeAuBrCl3", "space_group": "P1", "property": "effective masses", "method": {"name": "r²SCAN+U+rVV10 without spin–orbit coupling or phonons, as the bare bands' conductivity masses, averaged over each edge's carriers at 300 K", "program": "The DFT code and BoltzTraP2 26.3.1"}, "notes": ["A carrier's mass is the harmonic mean over directions.", "The distance to the next band is the least at one k-point, among the states within 0.1 eV of the edge.", "Spin–orbit coupling on its heavy atoms can change the masses markedly.", "The moments are held in their order, which a real crystal may have lost at 300 K. Another order, even of nearly the same energy, can halve or double a heavy mass.", "Values are capped at 50 mₑ. A heavier mass is only rough, and the interpolation's noise can make it far too light.", "These masses can depend strongly on the U, and with the same U two codes differed by a quarter in one of our tests. Real carriers in such a crystal may hop as small polarons, which are left out.", "The remaining notes are on the crystal's structure and ground state.", "In our tests on five chlorides and bromides, the gap in r²SCAN with a U was up to 1.5 eV too narrow.", "With spin–orbit coupling a gap in r²SCAN+U+rVV10 is usually too narrow, so it needn't be nearer the real one than the gap without.", "r²SCAN+U+rVV10 can choose the wrong magnetic order, or give one to a crystal that really has none."], "caution": "Some of these results are doubtful; see the notes after them.", "values": {"electron_mass_mₑ": 16, "electron_masses_by_direction_mₑ": {"at 7° from a": 7.5, "at 19° from the normal to the ac plane": 25, "at 17° from [1−11]": "over 50"}, "electron_density_of_states_mass_mₑ": 15, "effective_density_of_conduction_states_at_300_K_per_cm3": 1.5e+21, "distance_to_the_next_conduction_band_of_its_spin_eV": 0.19, "hole_mass_mₑ": 2.8, "hole_masses_by_direction_mₑ": {"at 9° from b": 2.1, "at 12° from the normal to the bc plane": 3.0, "at 24° from [10−1]": 3.8}, "hole_density_of_states_mass_mₑ": 2.6, "effective_density_of_valence_states_at_300_K_per_cm3": 1e+20, "distance_to_the_next_valence_band_of_its_spin_eV": 0.14}, "structure": {"cell": {"a": 5.8, "b": 5.695, "c": 6.223, "alpha": 115.42, "beta": 116.27, "gamma": 92.98}, "sites": [["Fe", "1a", 0, 0, 0], ["Au", "1a", 0.2459, 0.5225, 0.4614], ["Br", "1a", 0.4111, 0.3165, 0.1514], ["Cl", "1a", 0.0638, 0.6003, 0.743], ["Cl", "1a", 0.6465, 0.0575, 0.715], ["Cl", "1a", 0.9022, 0.8662, 0.2387]], "relaxed_in": "r²SCAN+U+rVV10 (U = 2.5 eV on Fe)", "starting_structure": "a calculated one from the Open Quantum Materials Database"}, "ground_state": {"method": "r²SCAN+U+rVV10", "program": "dft", "energy_above_hull_meV_per_atom": 120, "magnetic_order": "antiferromagnetic"}, "notes_on_the_results": {"notes": ["Electrons: 7.48 mₑ at 7° from a, 24.7 at 19° from the normal to the ac plane and 90 at 17° from [1−11], with a harmonic mean of 16.2. Their density-of-states mass, with all bands and valleys, is 15.1 mₑ. At the edge's own wavevector, the next band of its spin lies 0.29 eV higher. Among the states within 0.1 eV of the edge, that vertical distance falls to about 0.19 eV.", "The magnetic cell is twice as large as the crystal's primitive cell. That folds the bands, so the next band can be the same one, brought from another wavevector.", "The remaining notes are on the crystal's structure and ground state.", "The crystal's relaxation moved far from the starting structure.", "Started from a learned potential's guess instead, DFT relaxes the crystal into another form, with space group P1 and 27.57 Å³ per atom, which is 6 meV per atom lower, and which the energy above the hull doesn't count."], "on_the_method": {"known_error": "We have no test on magnets or on bands as narrow as its electrons', whose masses depend strongly on the functional and the U, and whose real carriers often hop as small polarons."}}, "run_times": {"this_property": ["r²SCAN+U+rVV10 single point with band energies, 6 runs (12 atoms, 140 k-points, spin-polarised): from 22 s (bands at 1 k-point) to 92 s (bands at 297 k-points) on 16 vCPUs (Intel Xeon), summing to 6.4 min.", "BoltzTraP2, band interpolation and Boltzmann transport (12 atoms, 18 bands, 417 irreducible k-points): 17 s on 4 vCPUs (Intel Xeon).", "Together these used 1.7 vCPU-hours."]}}